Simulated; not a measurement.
{"formula": "NaB3SeO7", "space_group": "P2_1/c", "property": "band gap", "method": {"name": "HSE06, without phonons or spin–orbit coupling, but for the values that name the coupling", "program": "dft"}, "notes": ["HSE06's band edges were sought on its k-mesh, at points where the ground state's bands lie at or near their edges, and where its own levels pointed to a narrower gap. So a place that symmetry doesn't fix is usually taken from those bands, and is only rough.", "Coordinates of k are in the reciprocal axes of the conventional cell."], "structure": {"cell": {"a": 4.492, "b": 15.889, "c": 8.665, "beta": 98.53}, "sites": [["Na", "4e", 0.1714, 0.1082, 0.4557], ["B", "4e", 0.0122, 0.2392, 0.7254], ["B", "4e", 0.0134, 0.1817, 0.98], ["B", "4e", 0.174, 0.5947, 0.7498], ["Se", "4e", 0.343, 0.5111, 0.2819], ["O", "4e", 0.0255, 0.5172, 0.7989], ["O", "4e", 0.0578, 0.1911, 0.1393], ["O", "4e", 0.0811, 0.2477, 0.8862], ["O", "4e", 0.0903, 0.6076, 0.5819], ["O", "4e", 0.101, 0.6669, 0.8406], ["O", "4e", 0.3856, 0.5859, 0.1584], ["O", "4e", 0.5001, 0.58, 0.793]], "relaxed_in": "r²SCAN", "starting_structure": "a calculated one from the Materials Project"}, "values": {"band_gap_eV": 6.1, "gap_type": "indirect, but nearly direct", "valence_top_at": "near k = (0.29, 0, −0.17)", "conduction_bottom_at": "near k = (0.35, 0.08, −0.39)", "least_direct_gap_eV": 6.12, "least_direct_gap_at": "near k = (0.31, 0.08, −0.23)", "band_gap_with_spin_orbit_eV": 6.1}, "ground_state": {"method": "r²SCAN", "program": "dft", "energy_above_hull_meV_per_atom": 0, "band_gap_eV": 5.0, "magnetic_order": "none"}, "notes_on_the_results": {"notes": ["At their nearest, the two edges' k-points lie 0.17 Å⁻¹ apart.", "Spin–orbit coupling doesn't change the gap in r²SCAN on this structure, and so is taken not to change HSE06's."], "on_the_method": {"known_error": "In our tests on 19 crystals other than halides to which it gave over 6 eV, HSE06 missed the measured gap, mostly an edge of absorption, by 0.65 eV on average, and was usually too narrow."}}, "run_times": {"this_property": ["HSE06 single point with band energies (48 atoms, 10 k-points, bands at 9 k-points): 64 s on 16 vCPUs (AMD EPYC).", "r²SCAN+SOC single point with band energies (48 atoms, 16 k-points, with a search for the band edges over many further k-points): 34 s on 16 vCPUs (AMD EPYC).", "Together these used 26 vCPU-minutes.", "Of these, the runs added for a study of the band edges with spin–orbit coupling (methods run: r²SCAN+SOC) used 9.1 vCPU-minutes.", "A calculation may also rest on runs that weren't added for it."]}}